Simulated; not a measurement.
{"formula": "TmCuSi", "space_group": "P6_3/mmc", "property": "optical response and colour of a metal", "method": {"name": "r²SCAN", "program": "our DFT code", "known_error": "In our tests on 21 metals, its reflectance near 633 nm missed the measured one by 4 percentage points in the median, but by 19 to 28 in copper, TiN and AuAl₂, and in an earlier test by 38 in VN."}, "notes": ["The spectrum is that of independent particles, without local fields or spin–orbit coupling. The free electrons' damping isn't calculated, but taken as 0.1 eV. The transitions between bands are smeared by 0.1 eV, and their lifetimes, which would smooth peaks and dips, are left out.", "A reflectance is a flat surface's at normal incidence, and the colour is that of its mirror reflection in daylight. They and ε are means over polarisations. The film is free-standing and has that mean ε, and the sunlight is AM1.5G. The sphere is far smaller than the wavelength, and a value for a range is a mean over photon energy.", "r²SCAN puts the filled d bands of Cu too high, so any transitions from them begin too low, in a true metal by some tenths of an eV. The 4f electrons of Tm are held in the core, so every transition from or to them is missing.", "The lowest plasmon is taken as the first energy at which ε₁ rises through zero with an ε₂ under 2, or under 5 if that zero is sharp. The strongest peak of energy loss can lie far higher. Over 8 eV ε₁ often grazes zero, so the plasmon can be many eV wide, and another zero could have counted. Its energy hasn't been tested against measurement.", "The remaining notes are on the crystal's structure and ground state.", "Tm is calculated as trivalent, with its 4f electrons held in the core, so their moment and levels are left out. Its PAW file is pslibrary's, regenerated with an added f projector that was set by agreement with VASP."], "structure": {"cell": {"a": 4.075, "c": 7.395}, "sites": [["Tm", "2a", 0, 0, 0], ["Cu", "2c", "1/3", "2/3", 0.25], ["Si", "2d", "1/3", "2/3", 0.75]], "relaxed_in": "r²SCAN", "starting_structure": "a measured one from the Crystallography Open Database"}, "values": {"unscreened_plasma_energy_of_free_electrons_eV": 3.09, "least_unscreened_plasma_energy_over_polarisations_eV": 2.35, "polarisation_of_plasmon_and_onset": "across c", "lowest_plasmon_eV": 15.86, "interband_onset_eV": null, "reflectance_percent": {"450 nm": 33, "550 nm": 56, "633 nm": 64, "650 nm": 63}, "permittivity_at_633_nm": {"ε1": -9.8, "ε2": 19}, "interband_ε2": {"0.5 eV": 6.1, "0.75 eV": 14, "1 eV": 60, "1.25 eV": 38, "1.5 eV": 23, "2 eV": 16, "3 eV": 7.2, "5 eV": 11}, "plasmonic_quality_−ε1/ε2_at_633_nm": 0.52, "colour_CIELAB": {"L*": 79, "a*": 2, "b*": 24, "C*": 24}, "sunlight_absorbed_by_an_opaque_piece_percent": 44, "daylight_through_a_10_nm_film_percent": 38, "width_of_hyperbolic_range_eV": 0.18, "absorption_of_a_small_sphere_in_water_um2_per_um3": {"400 to 700 nm": 24, "700 to 1350 nm": 4.0}, "mean_interband_ε2_from_800_to_2500_nm": 32}, "ground_state": {"method": "r²SCAN", "program": "our DFT code", "energy_above_hull_meV_per_atom": 0, "magnetic_order_without_4f_moments": "none"}, "notes_on_the_results": {"notes": ["The free electrons' plasma energy is 3.09 eV (3.4 across c and 2.4 along c). The plasmon is given for light polarised across c, where the crystal conducts best. That polarisation's ε₁ first rises through zero at 0.63 eV, but with an ε₂ of 7.2 that is too damped to count as a plasmon. The lowest zero that is sharp, or has little loss, is the plasmon at 15.86 eV.", "Up to 8 eV, the mean ε₂ of the transitions between bands has local peaks of 58 at 1.0 eV and 12 at 4.7 eV. For light polarised across c, the ε₂ of the transitions between bands is already over 1 at 0.3 eV, the lowest energy that is looked at, so no onset is given. A clear window, in which it stays under 1 just above the plasmon, is looked for only where the plasmon lies under 5 eV.", "At 633 nm, depending on the polarisation, it reflects 67% across c and 57% along c, a contrast of 9 points by the unrounded values.", "Between 0.5 and 5 eV, a small sphere of it in water absorbs with its most prominent peak at 2.49 eV, where its cross-section for each volume is 35 μm² per μm³ and ε is −1.9 + 6.9i for the polarisation that absorbs most. By 5 eV that cross-section has risen further, to 48. The sphere's plasmon needs ε₁ near −3.5 and a small ε₂.", "From 0.39 eV to 0.57 eV the crystal is hyperbolic: ε₁ is negative for one polarisation and positive for another, and in both larger in size than ε₂. The loss matters least at 0.44 eV, where ε is −41 + 21i across c and 28 + 14i along c. Its lower end is set by the positive ε₁, and just beyond it ε is 16 + 16i along c. Its upper end is set by the negative ε₁, and just beyond it ε is −7.4 + 8.5i across c."]}, "run_times": {"this_property": ["Our DFT code, r²SCAN single point with independent-particle optics (6 atoms, 726 k-points, 42 empty bands): 16 min on 4 vCPUs (Intel Xeon)."]}}